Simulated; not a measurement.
{"formula": "Ti3O3N2", "space_group": "Cm", "property": "point defect", "of": {"defect": "interstitial N"}, "method": {"name": "DD-RSH-CAM supercell at one k-point, with the atoms held where r²SCAN left them after a search in PBEsol, and corrected for its size", "program": "VASP 6.6.1, with our DFT code for the band gap and the permittivities, and pydefect 0.10.1 for the correction"}, "notes": ["Charges from +5 to −3 were calculated, in a supercell of 80 atoms whose images lie 9.8 Å apart. There, at one mean-value k-point, away from Γ, VASP relaxed 44 defect structures with PBEsol, and then, with r²SCAN, the best at each charge that the defect held. A relaxation stops, often at its first step in the second functional, once it is predicted to gain under 4 meV more in the first or 8 meV in the second, and that gain is counted. One that runs out of steps may have up to 50 meV left. The size correction (after Kumagai and Oba) uses a static permittivity of 26 to 57 by axis.", "Each charge's spin was chosen at a k-point that splits degenerate levels, and in PBEsol unless another came close there, so a higher one may be the true one. Only its likeliest places were calculated, so a lower one may have been missed. Only the nearest neighbours are listed, so longer bonds may be left out.", "The remaining notes are on the crystal's structure and ground state.", "The gap in r²SCAN is typically 20 to 30% too narrow, by our tests."], "caution": "Some of these results are doubtful; see the notes after them.", "values": {"host_band_gap_eV": 3.47, "stable_charges": null, "transition_levels": [{"charges": "+5/0", "above_valence_band_eV": null, "below_conduction_band_eV": null}, {"charges": "0/-1", "above_valence_band_eV": 2.0, "below_conduction_band_eV": 1.47}]}, "structure": {"cell": {"a": 9.812, "b": 3.777, "c": 9.899, "beta": 90.57}, "sites": [["Ti", "2a", 0, 0, 0], ["Ti", "2a", 0.0079, 0, 0.3932], ["Ti", "2a", 0.0652, 0, 0.6951], ["Ti", "2a", 0.675, 0, 0.1936], ["Ti", "2a", 0.7204, 0, 0.4966], ["Ti", "2a", 0.73, 0, 0.8882], ["O", "2a", 0.1121, 0, 0.1842], ["O", "2a", 0.5503, 0, 0.0184], ["O", "2a", 0.6155, 0, 0.6898], ["O", "2a", 0.8186, 0, 0.3256], ["O", "2a", 0.909, 0, 0.8215], ["O", "2a", 0.9099, 0, 0.559], ["N", "2a", 0.1694, 0, 0.8663], ["N", "2a", 0.1708, 0, 0.5209], ["N", "2a", 0.5591, 0, 0.3649], ["N", "2a", 0.8192, 0, 0.0599]], "relaxed_in": "r²SCAN", "starting_structure": "a calculated one from the Alexandria database"}, "ground_state": {"method": "r²SCAN", "program": "our DFT code", "energy_above_hull_meV_per_atom": 36, "magnetic_order": "none"}, "notes_on_the_results": {"notes": ["VASP then ran DD-RSH-CAM on eight of the defect's structures and on the perfect cell, with the atoms held. Those are the states that were stable in r²SCAN or might become so, and the hybrid hasn't tested any other charge. The valence-band top is the perfect cell's highest level, moved by r²SCAN's step from its k-point to the true top, and the gap of 3.5 eV is DD-RSH-CAM's by our DFT code. DD-RSH-CAM's share of exact exchange falls from 100% at short range to 13% at long range, which is the inverse of the crystal's electronic permittivity, and is half way between at 0.3 Å. Where a band edge is made of d levels whose shell isn't full, DD-RSH-CAM's gap can be far too wide: by 1 to 3 eV in the monoxides from MnO to NiO (Liu et al., 2020, J. Phys.: Condens. Matter 32, 015502). In our tests it is 0.7 eV too wide in TiO₂, whose shell is empty, and in LiCoO₂, whose cobalt has no moment, it is 6.5 eV where HSE06 gives 4.2.", "The study in r²SCAN has these doubts. The closed shell at a charge of +1 came out unstable beside a stable open one, from whose structure it wasn't started. So a lower form or spin of it may have been missed, and its energy and levels aren't settled. That charge may be the lowest in mid-gap, so the energy there isn't settled. The hybrid ran only on its structures, so a level beside a charge of +1 isn't settled here either.", "As the Fermi level rises through the gap, the defect's charge seems to go from +5 to 0, then −1. (+5/0) isn't settled, and came out 1.97 eV above the valence-band top and 1.50 eV below the conduction-band bottom. It takes more than one electron at once (negative U), and there the charge +4 lies 0.44 eV higher, +3 lies 0.21 eV higher, +2 lies 0.31 eV higher and +1 lies 0.53 eV higher. (0/−1) lies 2.00 eV above the valence-band top and 1.47 eV below the conduction-band bottom.", "Counting from the valence-band top, the study from r²SCAN's energies, in HSE06's gap of 3.0 eV, has (+5/0) at 1.62 eV; (0/−1) at 1.68 eV. That puts (+5/0) 1.36 eV and (0/−1) 1.30 eV below HSE06's conduction-band bottom. Not all of that study's levels are settled.", "At a charge of −1, it has 1 N at 1.41 Å, and one N atom has moved 0.7 Å away from it. At a charge of 0, with one unpaired electron and 83% of the atoms' spin on one Ti and two N, it has 1 N at 1.31 Å. At a charge of +5, it has 2 N at 1.17 Å, and 2 N atoms have moved 0.7 to 0.8 Å towards it.", "At a charge of +5, DD-RSH-CAM leaves a force of 1.8 eV/Å, net of any in the perfect cell, on an atom, so that state might gain up to some tenths of an eV by relaxing.", "At a charge of +5 the correction for the cell's size is 1.5 eV. It takes the charge as a point, and hasn't been tested here at so high a charge, so what rests on that state is less sure than usual.", "The remaining notes are on the crystal's structure and ground state.", "Another structure of this formula, one from the Materials Project in space group Cm too but with its atoms arranged differently, lies 26 meV per atom below the crystal."], "on_the_method": {"known_error": "This sort of defect wasn't checked systematically, but donors' levels deeper than 0.1 eV were 0.4 eV from measured ones on average, and anion vacancies' 0.2 eV."}}, "run_times": {"this_property": ["Our DFT code, r²SCAN DFPT permittivity and Born charges with their ground state (16 atoms, 80 k-points, further k-points of its own for the field's response): 43 s on 16 vCPUs (Intel Xeon).", "Our DFT code, RPA@r²SCAN dielectric matrix at one q-point with its ground state (16 atoms, 4 k-points, 765 empty bands, 150 eV screening cutoff): 10 s on 16 vCPUs (AMD EPYC).", "Our DFT code, DD-RSH-CAM single point (16 atoms, 60 k-points): 2.0 min on 16 vCPUs (Intel Xeon).", "Our DFT code, DD-RSH-CAM's screened stand-in single point with band energies (16 atoms, 60 k-points, bands at 4 k-points): 2.7 min on 16 vCPUs (Intel Xeon).", "Our DFT code, r²SCAN single point (16 atoms, 48 k-points): 12 s on 4 vCPUs (AMD EPYC).", "Our DFT code, HSE06 single point with band energies (16 atoms, 60 k-points, bands at 4 k-points): 2.1 min on 16 vCPUs (AMD EPYC).", "Our DFT code, r²SCAN single point with band energies (16 atoms, 108 k-points, bands at 4 k-points): 21 s on 4 vCPUs (AMD EPYC).", "Our DFT code, r²SCAN DFPT Γ-point phonons, permittivity and Born charges with their ground state (16 atoms, 80 k-points, further k-points of its own for the field's response): 61 s on 16 vCPUs (AMD EPYC).", "pydefect, finite-size charge corrections, 57 runs: 2 to 3 s each on 4 vCPUs, summing to 2.2 min.", "Its runs, timed or not, include those on the perfect crystal, and the semilocal search for the defect's structures."]}}